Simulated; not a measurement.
{"formula": "Ba2CaMnO6", "space_group": "C2/c", "property": "magnetic ground state among collinear orders", "method": {"name": "r²SCAN+U (U = 1.7 eV on Mn)", "program": "dft", "known_error": "On oxides and halides with a U in our tests, it told rightly whether a magnet has a net moment or is an antiferromagnet in 158 of 184, missed measured ordered moments by 0.3 μB on average, and gave an order to 10 of 11 that really have none. Its competing phases and elements may have used any of our builds. Put on one zero, their energies agreed within 0.13 meV per atom in nine of ten, but about one magnetic run in fifty ended in another state."}, "notes": ["The moments are spins alone, and a site's is that within a sphere whose radius is about 0.4 of its atom's shortest bond.", "A label such as O1 counts that element's sites, in the structure's order."], "caution": "Some of these results are doubtful; see the notes after them.", "values": {"magnetic_order": "ferromagnetic", "kind_of_order_is_decided_in_this_method": true, "net_moment_μB_per_formula_unit": 5.0, "magnetisation_T": 0.41, "site_moments_μB": {"Mn": 2.45, "O1": 0.47, "O3": 0.24, "O2": 0.26}, "spin_polarisation_at_fermi_level_percent": -100, "whole_band_gap_of_the_insulating_spin_eV": 3.46, "list_of_orders_from_another_structure_or_filling": [{"order": "parallel spins", "energy_meV_per_magnetic_atom": 0}, {"order": "spins opposed in 1/4 of the Mn–Mn pairs at 5.88 Å", "energy_meV_per_magnetic_atom": 34}, {"order": "spins opposed in half of the Mn–Mn pairs at 5.88 Å", "energy_meV_per_magnetic_atom": 60}, {"order": "spins opposed in 2/3 of the Mn–Mn pairs at 5.88 Å", "energy_meV_per_magnetic_atom": 130}]}, "structure": {"cell": {"a": 10.133, "b": 5.974, "c": 10.146, "beta": 110.92}, "sites": [["Ba", "8f", 0.1259, 0.2438, 0.6249], ["Ca", "4c", 0.25, 0.25, 0], ["Mn", "4e", 0, 0.2418, 0.25], ["O", "8f", 0.1008, 0.4932, 0.3511], ["O", "8f", 0.1131, 0.2359, 0.1358], ["O", "8f", 0.1211, 0.0327, 0.3693]], "relaxed_in": "r²SCAN+U (U = 1.7 eV on Mn)", "starting_structure": "a calculated one from the Open Quantum Materials Database"}, "ground_state": {"method": "r²SCAN+U", "program": "dft", "energy_above_hull_meV_per_atom": 124}, "notes_on_the_results": {"notes": ["By their coarse meshes of k-points, the list's energies can be several meV off.", "The runs in the list of orders had another structure, spin state or filling of the orbitals than the ground state, so their energies don't measure the coupling of its spins.", "The polarisation is averaged over about 0.1 eV, and is negative since it favours the minority spin.", "The crystal's relaxation began in space group I4/m with 10 atoms in the primitive cell, and didn't keep that symmetry.", "This is the lowest state found from ten collinear starts. The list's distances and energies, per Mn, are from rougher runs with fewer k-points, on the structure to which parallel spins first relaxed. With the two compared states relaxed and with the full k-points, the best other state lies 17.9 meV per Mn higher. The best other state turns over less often than the simplest orders do, as with two layers up and two down, or unevenly, as with one spin in four. Against parallel spins, the lowest of the simplest lies at +103 meV per Mn with the full k-points. The list leaves out the state without moments, which lies at +1586.", "Parallel spins gain 41 meV per Mn on leaving the crystal's symmetry, under which the electrons share a degenerate level's orbitals equally. That comes from filling some of those orbitals rather than others, together with the distortion, and mostly from the filling if the atoms hardly move.", "The electrons with a U may settle in several states, and this is the lowest that a search found in this cell.", "It is a half-metal, with its gap in the majority spin.", "The crystal comes out as a metal with its U, which suits insulators: a U favours moments, and an order of charges or orbitals that would open a gap can be missed."]}}